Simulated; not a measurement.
{"formula": "Mn3RuS6", "space_group": "R-3", "property": "Bader charges", "method": {"name": "r²SCAN, with Bader's analysis of the density", "program": "our DFT code", "known_error": "In our tests on over 100 crystals, our DFT code's and VASP's mean charges of an element differed by 0.01 e in the median, and by about 0.3 e at most, in perchlorates, where our DFT code's match a calculation with all the electrons."}, "notes": ["A Bader charge is not an oxidation state: in a salt it's usually smaller, and in an alloy it also counts how the atoms share the space.", "Our own script averages the atoms' charges, and gives any maximum of the density on a bond between two like atoms of a non-metal or metalloid to those atoms.", "Electrons between the atoms, as in an electride, count as an atom's unless the density has a maximum there.", "The remaining notes are on the crystal's structure and ground state.", "Without a U, r²SCAN can turn an insulating sulfide or selenide with moments into a metal, as r²SCAN did GaV₄S₈ in our tests, though most such metals had no gap in HSE06 either.", "r²SCAN can give a metal moments that are too large, or that the real one lacks, and can choose the wrong order."], "caution": "The crystal's structure or ground state is in some doubt; see the notes after the results.", "structure": {"cell": {"a": 6.043, "c": 16.329}, "sites": [["Mn", "3a", 0, 0, 0], ["Mn", "6c", 0, 0, 0.3248], ["Ru", "3b", 0, 0, 0.5], ["S", "18f", 0.0084, 0.3457, 0.2507]], "relaxed_in": "r²SCAN", "starting_structure": "a calculated one from the Alexandria database"}, "values": {"mean_charges_e": {"Mn": 1.32, "Ru": 0.73, "S": -0.78}, "mean_basin_volumes_Å3": {"Mn": 9.7, "Ru": 13.7, "S": 21.5}}, "ground_state": {"method": "r²SCAN", "program": "our DFT code", "energy_above_hull_meV_per_atom": 126, "magnetic_order": "ferromagnetic"}, "notes_on_the_results": {"notes": ["The remaining notes are on the crystal's structure and ground state.", "The Mn ions lie on a symmetry axis and, by a rough count from the net moment, may have their d level partly filled, and no run started from a Jahn–Teller distortion that alternates from ion to ion. So r²SCAN could have missed a gap that needs such a distortion, or an order of the orbitals or charges."]}, "run_times": {"this_property": ["Our DFT code, r²SCAN single point with Bader charges (10 atoms, 8×8×8 k-mesh, spin-polarised): 56 s on 16 vCPUs (AMD EPYC)."]}}